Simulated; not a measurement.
{"formula": "MoNiPt6", "space_group": "C2/m", "property": "magnetic moments under pressure", "method": {"name": "r²SCAN, from cells of slightly less and more volume with the shape and atoms relaxed, at 0 K", "program": "dft", "known_error": "In our tests of r²SCAN on three strongly magnetic metals, the net moment's fall with pressure was within 12% of the measured one in two of them, but three times too small in YFe₂, and in 29 crystals whose d ln m/d ln V was 1 or more, another meta-GGA found no magnetic order in half, and typically differed by a factor of two in the rest."}, "notes": ["The values leave out spin–orbit coupling.", "The remaining notes are on the crystal's structure and ground state.", "A non-collinear magnetic order, of which none was calculated, may be lower.", "r²SCAN can give a metal moments that are too large, or that the real one lacks, and can choose the wrong order."], "caution": "The crystal's structure or ground state is in some doubt; see the notes after the results.", "structure": {"cell": {"a": 8.775, "b": 3.875, "c": 7.777, "beta": 116.64}, "sites": [["Mo", "2a", 0, 0, 0], ["Ni", "2c", 0, 0, 0.5], ["Pt", "4i", 0.2492, 0, 0.8735], ["Pt", "4i", 0.2531, 0, 0.3778], ["Pt", "4i", 0.4981, 0, 0.753]], "relaxed_in": "r²SCAN", "starting_structure": "a calculated one from the Alexandria database"}, "values": {"log_moment_slope_with_log_volume": 2.24, "hydrostatic_bulk_modulus_GPa": 259}, "ground_state": {"method": "r²SCAN", "program": "dft", "energy_above_hull_meV_per_atom": 14, "magnetic_order": "ferromagnetic", "kind_of_order_is_decided_in_this_method": false}, "notes_on_the_results": {"notes": ["With 2% less and more volume (steps of 0.02 in ln V), and the shape and atoms relaxed, in the same magnetic order, the pressure changes by +5.48 and −4.90 GPa, which is a bulk modulus of 259 GPa. Each 1% of volume changes a by 0.37%, b by 0.32% and c by 0.35%, and the angles too.", "The integral of the spin density's size, which is 0.22 μB per atom, changes by −5.25% when squeezed and by +3.69% when stretched, so d ln m/d ln V is 2.24. The net moment changes by −0.085 and +0.056 μB per formula unit.", "The remaining notes are on the crystal's structure and ground state.", "The magnetic order is undecided, since the lowest states are too close to rank with confidence."]}, "run_times": {"this_property": ["r²SCAN relaxation in a fixed cell, 9 runs (8 atoms, 810 k-points, spin-polarised): from 26 s (2 steps) to 1.8 min (4 steps) on 16 vCPUs, summing to 8.7 min."]}}